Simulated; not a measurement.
{"formula": "Sr4OBr6", "space_group": "P6_3mc", "property": "large polarons", "method": {"name": "r²SCAN+rVV10, by Fröhlich's model and Feynman's solution of it, from the band masses, the Born charges and the vibrations at Γ, with the response to a field in r²SCAN", "program": "dft", "known_error": "In our tests on six simple semiconductors and halides, the electrons' coupling lay within 20% of the value that follows from measurements in five (listed by Devreese, arXiv:cond-mat/0004497) and was half of it in CuCl (whose measured phonon we took from memory), and holes, edges of d or f bands and compounds of Pb, Bi or Po weren't tested."}, "notes": ["Spin–orbit coupling is left out. Where an edge is made of the levels of Br, other than s levels, it can change that carrier's mass severalfold, and the other values change with the mass.", "Masses are in electron masses, at the polar phonons' energy from each band edge, and α is the Fröhlich coupling. The model leaves out short-range forces, which can trap a carrier whatever its α.", "The remaining notes are on the crystal's structure and ground state.", "The gap of a halide in r²SCAN+rVV10 is typically 25 to 35% too narrow, by our tests."], "values": {"electron_frohlich_coupling": 2.37, "electron_polaron_binding_meV": 61, "electron_polaron_mass_m_e": 0.49, "hole_frohlich_coupling": null, "hole_polaron_binding_meV": null, "hole_polaron_mass_m_e": null, "mean_longitudinal_polar_phonon_meV": 25}, "structure": {"cell": {"a": 9.835, "c": 7.522}, "sites": [["Sr", "2b", "1/3", "2/3", 0], ["Sr", "6c", 0.2002, 0.7998, 0.4135], ["O", "2b", "1/3", "2/3", 0.3138], ["Br", "6c", 0.1372, 0.8628, 0.027], ["Br", "6c", 0.4665, 0.5335, 0.7096]], "relaxed_in": "r²SCAN+rVV10", "starting_structure": "a calculated one from the Materials Project"}, "ground_state": {"method": "r²SCAN+rVV10", "program": "dft", "energy_above_hull_meV_per_atom": 0, "magnetic_order": "none"}, "notes_on_the_results": {"notes": ["ε∞ is 3.31 and ε₀ is 8.09, and 1/ε∞ − 1/ε₀, as a mean over directions, is 0.178. The longitudinal polar modes that screen most lie between 17 and 49 meV.", "Electrons, at Γ: the conductivity mass is 0.31, and α uses ⟨√m⟩² = 0.31. Summed over the polar modes, α is 2.37, and with a mean phonon of 25 meV the length √(ħ/2mω) is 22.3 Å. The polaron is bound by 61.2 meV, and its mass is 0.49.", "Holes, at M: the conductivity mass is 2.2, and α uses ⟨√m⟩² = 2.6. Summed over the polar modes, α is 6.82, and with a mean phonon of 25 meV the length √(ħ/2mω) is 7.7 Å. The polaron is bound by 197 meV, and its mass is 69. With the band's anisotropy, the coupling is taken to add to the polaron's mass as α = 7.97 would in a round band. By direction and band, the masses run from about 1.2 to 4.7 or more, so one mass stands for them only roughly. The polaron's binding and mass are unsure, since so strongly coupled a carrier may well trap itself and hop, which a large polaron's model doesn't describe. None of these numbers for the holes counts as a value, since in r²SCAN+rVV10 another valley at H, or a flat stretch of the band, lies within 0.05 eV of their edge, and the model leaves that out."]}, "run_times": {"this_property": ["r²SCAN+rVV10 finite-difference Γ-point phonons with their ground state (22 atoms, 3×3×3 k-mesh): 1.8 min on 16 vCPUs (AMD EPYC).", "r²SCAN DFPT permittivity and Born charges with their ground state (22 atoms, 3×3×3 k-mesh, further k-points of its own for the field's response): 27 s on 16 vCPUs (AMD EPYC).", "r²SCAN+rVV10 single point with band energies, 4 runs (22 atoms, 3×3×3 k-mesh): from 14 s (bands at 17 k-points) to 32 s (bands at 42 k-points) on 16 vCPUs (AMD EPYC), summing to 89 s.", "r²SCAN+rVV10 single point with band energies (22 atoms, 3×3×3 k-mesh, bands at 1 k-point): 18 s on 4 vCPUs (AMD EPYC).", "Together these used 61 vCPU-minutes."]}}